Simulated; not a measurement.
{"formula": "Sb2Te3", "space_group": "R-3m", "property": "a dopant's or impurity's charge states, levels and formation energy", "of": {"defect": "interstitial Zn"}, "series": ["Guests between the atoms in Sb2Te3 (R-3m)", "Zn between the atoms in different crystals"], "results": {"r²SCAN+rVV10": {"method": {"name": "r²SCAN+rVV10 supercell at one k-point, searched from several starting structures in PBEsol, with more supplied afterwards, corrected for its size, and set against HSE06's band edges, with the energies of the states that are stable or nearly so from a larger supercell of 95 atoms at four k-points", "program": "VASP 6.6.1 for the supercells and the alignment of the band edges, and our DFT code for the host's permittivities, gap in HSE06 and competing phases, with our own scripts for the search, the relaxations and the size correction", "known_error": "As it's run here, against 10 measured levels of interstitials (all in Si or Ge), this method was 0.08 eV off on average, or 7% of the gap (18% at worst), where guessing mid-gap is 27% off. Any that it didn't find in the gap (2) count as at its edge. That passed our mark. For impurities of all sorts it missed our pass mark in Ge, since it lacked over a fifth of the levels and it often mistook the change from one guest to another: 29 levels were 24% of the gap off on average, and mostly too high. The tests of the method as it's run here weren't blind: the calculation, and our rules for which values count, were refined after results on those cases had been seen, though nothing was fitted to them. Formation energies were checked only for 8 interstitial 3d metals in Si, and were 0.43 eV (16%) from measured ones on average, and mostly too low.", "formation_energies": "They are VASP's, all lowered by 0.04 eV, which is our DFT code's difference from it on single points at a charge of 0, each with its own elements. That is because VASP's PAW files here are lighter."}, "values": {"host_band_gap_in_HSE06_eV": 0.43, "stable_charges": [2, 0], "further_charges_may_be_stable": true, "transition_levels": [{"charges": "+2/0", "above_valence_band_eV": 0.2, "below_conduction_band_eV": 0.24}], "formation_energy_with_fermi_level_at_valence_band_top_eV": {"+2": 0.91, "0": 1.3}, "formation_energy_with_fermi_level_in_mid_gap_eV": 1.3, "growth_for_these_energies": {"favours_the_defect": "most", "chemical_potentials_from_elements_at_0_K_eV": {"Zn": -0.85}, "in_equilibrium_with": ["elemental Sb", "solid ZnTe from the Materials Project"]}}, "bader_charges": {"method": "Bader's partition of r²SCAN+rVV10's density in our DFT code, on VASP's structures and spins, in units of e. They are usually much smaller than formal charges.", "by_the_cell's_charge": {"+2": {"guest": 0.55, "nearest_neighbours": [{"element": "Te", "count": 4, "mean_charge": -0.41, "in_the_perfect_crystal": -0.35}]}, "0": {"guest": 0.44, "nearest_neighbours": [{"element": "Sb", "count": 1, "mean_charge": 0.28, "in_the_perfect_crystal": 0.59}, {"element": "Te", "count": 3, "mean_charge": -0.53, "in_the_perfect_crystal": -0.5}]}}}, "second_code": {"method": "Our DFT code repeated the stable states in r²SCAN+rVV10 as single points on VASP's structures and spins, with its own PAW files and its own energies of the elements. It then searched each for a lower electronic state, with the spin free and the atoms held. The structures, the band edges, any change in a larger supercell and any hydrogen-like estimate are taken from the first calculation, so those aren't checked.", "levels_above_valence_band": {"(+2/0)": {"VASP_eV": 0.2, "dft_eV": 0.2, "difference_as_percent_of_the_gap": 0.2}}, "formation_energy_from_the_elements_in_mid_gap": {"VASP_eV": 0.5, "dft_eV": 0.45, "difference_as_percent": -8.9}, "search_by_charge": {"+2": "It found no state more than 0.05 eV lower.", "0": "It found no state more than 0.05 eV lower."}}}, "HSE06": {"method": {"name": "HSE06 supercell at one k-point, with the atoms relaxed from where r²SCAN+rVV10 left them after a search in PBEsol, and from the structures that were supplied afterwards, and corrected for its size, with r²SCAN+rVV10's changes of energy in a larger supercell of 95 atoms at four k-points", "program": "Our DFT code, after the semilocal runs in VASP 6.6.1, with our own scripts for the search, the relaxations and the size correction", "known_error": "As it's run here, against 9 measured levels of interstitials (all in Si or Ge), this method was 0.13 eV off on average, or 12% of the gap (28% at worst), where guessing mid-gap is 26% off. Any that it didn't find in the gap (2) count as at its edge. That missed our pass mark, since it lacked over a fifth of the levels. It gave no value for 1 more. For impurities of all sorts it missed our pass mark in Ge, since it lacked over a fifth of the levels and it often mistook the change from one guest to another: 30 levels were 24% of the gap off on average, and mostly too high. The tests of the method as it's run here weren't blind: the calculation, and our rules for which values count, were refined after results on those cases had been seen, though nothing was fitted to them."}, "values": {"host_band_gap_eV": 0.47, "stable_charges": [2, 0], "further_charges_may_be_stable": true, "transition_levels": [{"charges": "+2/0", "above_valence_band_eV": 0.23, "below_conduction_band_eV": 0.25}]}}, "DD-RSH-CAM": {"method": {"name": "DD-RSH-CAM supercell at one k-point, with the atoms relaxed from where r²SCAN+rVV10 left them after a search in PBEsol, and from the structures that were supplied afterwards, and corrected for its size, with r²SCAN+rVV10's changes of energy in a larger supercell of 95 atoms at four k-points", "program": "Our DFT code, after the semilocal runs in VASP 6.6.1, with our own scripts for the search, the relaxations and the size correction", "known_error": "As it's run here, against 9 measured levels of interstitials (all in Si or Ge), this method was 0.23 eV off on average, or 20% of the gap (54% at worst), and mostly too high, where guessing mid-gap is 26% off. Any that it didn't find in the gap (2) count as at its edge. That missed our pass mark, since it lacked over a fifth of the levels. It gave no value for 1 more. For impurities of all sorts it missed our pass mark in Ge, since it lacked over a fifth of the levels and it often mistook the change from one guest to another: 30 levels were 23% of the gap off on average, and mostly too high. The tests of the method as it's run here weren't blind: the calculation, and our rules for which values count, were refined after results on those cases had been seen, though nothing was fitted to them."}, "values": {"host_band_gap_eV": 0.28, "stable_charges": [2, 0], "further_charges_may_be_stable": true, "transition_levels": [{"charges": "+2/0", "above_valence_band_eV": 0.11, "below_conduction_band_eV": 0.17}]}}}, "agreement": "The functionals r²SCAN+rVV10, HSE06 and DD-RSH-CAM agree that this defect can turn positive (a donor level), and that it is stable at a charge of +2 and 0. A level counts here however deep it is, and needn't dope the crystal. Further charges may be stable in each. The one level that can be compared is (+2/0): r²SCAN+rVV10, HSE06 and DD-RSH-CAM put it 47%, 49% and 39% of the way up their gaps, and differ by 10% of the gap. These results aren't independent: they share the structures that were supplied, the hybrids otherwise start from r²SCAN+rVV10's structures and spins, or from each other's, and try no other charge, and r²SCAN+rVV10 takes HSE06's band edges.", "formation_energy_from_the_elements_in_mid_gap": {"about": "The guest comes from its element at 0 K, and any atom that it replaces returns to its own, so no compound limits their chemical potentials. The Fermi level is in the middle of HSE06's gap, and each method has its own lowest charge there. The elements have r²SCAN's structures and magnetic orders in each method, but for weak moments and moves worth under 0.05 eV, and any change that r²SCAN found in a larger supercell is added in each. Unless it's noted otherwise, the r²SCAN and rev-vdW-DF2 values are VASP's, shifted by our DFT code's difference from it on single points in r²SCAN. The HSE06 value comes from the same code and supercells as its levels, with no dispersion forces. The rev-vdW-DF2 value comes from single points in VASP on r²SCAN's structures and spins, at each charge within 0.5 eV of the lowest in r²SCAN. HSE06's and rev-vdW-DF2's formation energies haven't been checked against measurements.", "r²SCAN+rVV10": {"program": "VASP, shifted towards our DFT code", "charge": 0, "energy_eV": 0.45}, "HSE06": {"program": "our DFT code", "charge": 0, "energy_eV": 0.3, "by_charge_with_fermi_level_at_valence_band_top_eV": {"+2": -0.14, "0": 0.3}}, "rev-vdW-DF2": {"program": "VASP, shifted towards our DFT code", "charge": 0, "energy_eV": 0.54}, "agreement": {"on_the_sign": "they agree", "spread_eV": 0.24, "spread_as_percent_of_the_mean_size": 56}}, "explaining_quantities": {"about": "These are for the first supercell, and the charges that came out stable, except those whose energy is only an estimate. Each functional relaxes from the last one's structure, and stops once it's predicted to gain under 8 meV more (16 in r²SCAN, after its first step), so distances may be a few hundredths of an Å off its own minimum, or still the last one's. One k-point can split bonds that should be equal, by as much as 6% for a soft centre in a narrow gap, and so a splitting of that size doesn't show a real distortion. A guest's move off its site may be false too. Orbitals are Kohn–Sham ones at the supercell's one k-point, which misses the band edges, and count from that functional's own valence-band top with no correction for the cell's charge, so they aren't transition levels. The nearest atoms needn't all be bonded.", "host_band_edges_on_r²SCAN+rVV10's_structure_with_the_mean_potentials_aligned": {"r²SCAN+rVV10": {"valence_band_top_eV": 0.0, "conduction_band_bottom_eV": 0.26}, "HSE06": {"valence_band_top_eV": -0.16, "conduction_band_bottom_eV": 0.27}}, "host_static_permittivity_in_r²SCAN_principal_values": [32.1, 232.4, 232.4], "r²SCAN+rVV10": {"moments_and_shares": "within VASP's atomic spheres", "by_charge": {"+2": {"nearest_atoms_Å": {"Te": [2.56, 2.63, 2.64, 2.64]}, "largest_move_of_a_host_atom_Å": 0.37, "the_cell's_moment_μB": 0, "highest_filled_orbital": {"eV": -0.31, "percent_on_the_guest": 1}, "lowest_empty_orbital": {"eV": 0.37, "percent_on_the_guest": 1}}, "0": {"nearest_atoms_Å": {"Sb": [2.6], "Te": [2.67, 2.67, 2.68]}, "largest_move_of_a_host_atom_Å": 1.74, "the_cell's_moment_μB": 0, "highest_filled_orbital": {"eV": -0.22, "percent_on_the_guest": 1}, "lowest_empty_orbital": {"eV": 0.43, "percent_on_the_guest": 1}}}}, "HSE06": {"moments_and_shares": "Hirshfeld's and Voronoi's, in our DFT code", "by_charge": {"+2": {"nearest_atoms_Å": {"Te": [2.58, 2.64, 2.65, 2.65]}, "largest_move_of_a_host_atom_Å": 0.37, "the_cell's_moment_μB": 0, "highest_filled_orbital": {"eV": -0.31, "percent_on_the_guest": 1}, "lowest_empty_orbital": {"eV": 0.63, "percent_on_the_guest": 1}}, "0": {"nearest_atoms_Å": {"Sb": [2.62], "Te": [2.68, 2.68, 2.69]}, "largest_move_of_a_host_atom_Å": 1.77, "the_cell's_moment_μB": 0, "highest_filled_orbital": {"eV": -0.2, "percent_on_the_guest": 1}, "lowest_empty_orbital": {"eV": 0.7, "percent_on_the_guest": 1}}}}, "DD-RSH-CAM": {"moments_and_shares": "Hirshfeld's and Voronoi's, in our DFT code", "by_charge": {"+2": {"nearest_atoms_Å": {"Te": [2.6, 2.67, 2.67, 2.67]}, "largest_move_of_a_host_atom_Å": 0.42, "the_cell's_moment_μB": 0, "highest_filled_orbital": {"eV": -0.33, "percent_on_the_guest": 0}, "lowest_empty_orbital": {"eV": 0.45, "percent_on_the_guest": 1}}, "0": {"nearest_atoms_Å": {"Sb": [2.66], "Te": [2.71, 2.7, 2.72]}, "largest_move_of_a_host_atom_Å": 1.81, "the_cell's_moment_μB": 0, "highest_filled_orbital": {"eV": -0.22, "percent_on_the_guest": 1}, "lowest_empty_orbital": {"eV": 0.52, "percent_on_the_guest": 1}}}}}, "structure": {"host": {"relaxed_in": "r²SCAN+rVV10", "relaxed_by": "our DFT code", "cell": {"a": 4.286, "c": 30.922}, "sites": [["Sb", "6c", 0, 0, 0.3973], ["Te", "3a", 0, 0, 0], ["Te", "6c", 0, 0, 0.2145]], "starting_structure": "a measured one from the Crystallography Open Database"}, "defect_in_r²SCAN+rVV10": {"supercell_vectors_Å": [[10.716, -3.712, 0.0], [-4.286, 2.475, -10.307], [0.0, 14.849, 0.0]], "the_16_nearest_atoms_from_the_guest_by_charge_Å": {"+2": [["Te", 0.0, 0.07, 2.56], ["Te", -0.05, -2.51, -0.79], ["Te", 2.16, 1.29, -0.8], ["Te", -2.16, 1.28, -0.81], ["Sb", 2.18, -1.29, -2.46], ["Sb", -2.18, -1.23, -2.55], ["Sb", 0.01, 2.56, -2.55], ["Te", 0.05, 0.0, -4.45], ["Sb", -2.28, -1.27, 3.94], ["Sb", 2.22, -1.31, 4.04], ["Te", -4.28, 0.02, 2.18], ["Te", -2.14, -3.7, 2.19], ["Te", 2.15, -3.7, 2.19], ["Te", 4.3, -0.02, 2.16], ["Sb", -0.02, 2.7, 3.98], ["Te", 2.15, 3.73, 2.18]], "0": [["Sb", -0.06, -0.05, -2.6], ["Te", 2.12, -1.22, 1.07], ["Te", -2.13, -1.21, 1.07], ["Te", 0.04, 2.47, 1.04], ["Sb", -2.15, 1.22, 3.02], ["Te", 2.48, 1.41, -2.7], ["Sb", 2.17, 1.26, 3.08], ["Sb", -0.02, -2.49, 3.12], ["Te", -2.54, 1.57, -2.7], ["Te", 0.09, -3.03, -2.72], ["Sb", 4.29, 0.02, -0.81], ["Sb", -2.12, -3.73, -0.85], ["Sb", -4.33, 0.07, -0.88], ["Sb", 2.18, -3.77, -0.81], ["Sb", -2.17, 3.78, -0.8], ["Sb", 2.19, 3.76, -0.88]]}}}, "notes": {"on all the methods": ["Charges from +2 to 0 were calculated, in a supercell of 50 atoms whose images lie 11.3 Å apart. There, at one mean-value k-point, away from Γ, VASP relaxed 52 defect structures with PBEsol, and then, with r²SCAN+rVV10, the best at each charge that the defect held. A relaxation stops, often at its first step in the second functional, once it is predicted to gain under 4 meV more in the first or 8 meV in the second (16 after its first step), and that gain is counted. One that runs out of steps may have up to 50 meV left. The size correction (after Kumagai and Oba) uses a static permittivity of 32 to over 200 by axis. Across a direct gap of only 0.29 eV that permittivity may be too large, and so the correction too small. It may also be unconverged. Of the structures in PBEsol, 36 began from random places, at charges of +2, +1 and 0, and 13 of these came to no usable end. Where PBEsol left other forms near the best there, the lowest few were relaxed in r²SCAN+rVV10 too. Last, four in PBEsol began from the best structure of a nearby charge. That stage found no clearly lower state that is counted. Since the first supercell's size can decide between close structures, one more of them, at a charge of +2, was relaxed in r²SCAN+rVV10 in a larger one too. No clearly lower state came of that. After all that, one more structure was supplied, since other runs of ours suggested a lower state or a further stable charge. At 0 there was one that we had reached by relaxations, at this charge or others, from a starting structure with the guest in a host atom's place and that atom beside it. That one was relaxed in r²SCAN+rVV10 in the first supercell and, if it was sound there, in the larger one, which decides. That lowered r²SCAN+rVV10's own state by 0.73 eV at 0. Each form that we had reached so was also tried in PBEsol at any nearby charge where it seemed promising, and only the best were supplied.", "No run was made at a negative charge, since the search stops where PBEsol shows no level of the defect's own for more electrons, so such a state isn't ruled out. That near the valence-band top, and at so high a charge, (+2/0) may not lie in the gap at all, given the error of the correction for the cell's size.", "But for what was supplied, only its likeliest places and some random ones were calculated, so a lower one may have been missed.", "A guest that takes a host atom's site, and leaves that atom between the others, can count as this defect too, but the search often misses such forms. The values aren't compared with those of the two as separate defects, which may cost less.", "Only the nearest neighbours are listed, so longer bonds may be left out.", "Every value leaves out spin–orbit coupling, which in r²SCAN+rVV10 narrows the host's gap by 0.16 eV (59%).", "The host was relaxed with its symmetry kept. On a coarser k-mesh that both codes took, VASP's gap with the supercell's PAW files differs from our DFT code's in HSE06 by −0.080 eV (−18.4%), and in DD-RSH-CAM by −0.078 eV (−27.9%). The conduction-band bottom is set by our DFT code's gap, so depths below it from VASP's cells would change by as much against VASP's own.", "DD-RSH-CAM's share of exact exchange comes from the electronic permittivity in r²SCAN, and wasn't made self-consistent. Fitted to the screening in the random-phase approximation on r²SCAN's bands, its inverse range is 1.18 Å⁻¹.", "Spin–orbit coupling closes the host's gap in r²SCAN, or nearly does, and may invert its bands, so that gap's change may understate how far the edges move.", "The search can still miss a lower structure. In 91 settled defects of a random sample, twelve further random starting structures at each charge that they held lowered the least energy at some Fermi level by over 0.1 eV in 11, in r²SCAN's first supercell. The median of those falls was 0.4 eV (17% of the gap), and the largest 1.9 eV. Counting unstable charges too, 27 of 424 states fell by over 0.1 eV. This record's values include no such further random structures.", "To scale any error here, 0.1 eV is 23% of this crystal's gap in HSE06. The tests and other runs of ours that the methods' notes cite mostly used earlier builds of the programs."], "on r²SCAN+rVV10": ["Aligned by the mean electrostatic potential, HSE06's valence-band top lies 0.16 eV below r²SCAN+rVV10's, and its conduction-band bottom 0.02 eV above r²SCAN+rVV10's, whose gap is 0.26 eV with the supercell's settings. Unless it is said below, a deep level stays put while those edges move, so its depth changes by that edge's shift.", "With r²SCAN+rVV10, VASP also relaxed the states that are stable or nearly so in a larger supercell, of 95 atoms whose images lie 14.9 Å apart, and corrected them likewise. That changed their energies by +0.03 eV at +2, +0.23 eV at +1 and +0.09 eV at 0. In that cell they and the perfect crystal were last relaxed with four k-points in place of one, which by itself changed their energies by up to 0.11 eV, except that a state with a trapped or a widely spread carrier kept one, and takes that change from a state without it. The results include those changes, while the structures are the first cell's. Any other charge takes the change of the nearest one that was repeated. Counting from the valence-band top, the first cell alone gave (+2/0) at 0.17 eV.", "The level (+2/0) takes more than one electron at once (negative U), and there the charge +1 lies 0.23 eV higher by a hydrogen-like estimate.", "At a charge of +2, it has 4 Te at 2.56 to 2.64 Å. At a charge of 0, it has 1 Sb at 2.60 Å and 3 Te at 2.67 Å, and one Sb atom has moved 1.7 Å away from it.", "From its element at 0 K, whatever else that would form, it costs 0.85 eV less.", "The chemical potentials rest on energies at 0 K in r²SCAN+rVV10, by our DFT code, of the elements, the host and any competing phases, each relaxed within its symmetry and searched for lower magnetic states in small cells. Those phases were picked from lists of known and predicted crystals by earlier calculations and learned potentials' estimates, so one may have been missed. Unmeasured cells that seem to be only the host with a little of the guest weren't counted."], "on HSE06": ["Our DFT code then relaxed the perfect cell and four of the defect's structures in HSE06, on the same lattice but without dispersion forces. The perfect cell's atoms moved by up to 0.03 Å, which gained 0.04 eV, and the defect's structures were given the same moves beforehand. The valence-band top and the gap of 0.47 eV are HSE06's by our DFT code for the crystal's own cell, whose atoms were relaxed likewise, but on a k-mesh and with its symmetry kept. That widened the gap by 0.04 eV.", "At each structure's end our DFT code searched for a lower electronic state, with the net spin free. The atoms were held in that search, so it can miss a state that is lower only once they have moved. For the states that count it found none more than 0.03 eV lower.", "Last, this hybrid relaxed the defect straight from each supplied structure. At 0 that gave the state that counts, whose gain on relaxing is from there.", "With r²SCAN+rVV10, VASP also relaxed the states that are stable or nearly so in a larger supercell, of 95 atoms whose images lie 14.9 Å apart, and corrected them likewise. That changed their energies by +0.03 eV at +2, +0.23 eV at +1 and +0.09 eV at 0. In that cell they and the perfect crystal were last relaxed with four k-points in place of one, which by itself changed their energies by up to 0.11 eV, except that a state with a trapped or a widely spread carrier kept one, and takes that change from a state without it. HSE06 wasn't run in that cell, and its energies at those charges are given the same changes. Any other charge takes the change of the nearest one that was repeated.", "As the Fermi level rises through the gap, the defect's charge goes from +2 to 0. (+2/0) lies 0.23 eV above the valence-band top and 0.25 eV below the conduction-band bottom. It takes more than one electron at once (negative U), and there the charge +1 lies 0.24 eV higher by a hydrogen-like estimate. No negative state was found to be stable in the gap.", "Counting from the valence-band top, the study from r²SCAN+rVV10's energies, in HSE06's gap of 0.43 eV on r²SCAN's structure, has (+2/0) at 0.20 eV.", "At a charge of +2, it has 4 Te at 2.58 to 2.65 Å. At a charge of 0, it has 1 Sb at 2.62 Å and 3 Te at 2.69 Å, and one Sb atom has moved 1.8 Å away from it.", "The defect's own relaxation in HSE06 gained 0.02 eV at +2, 0.01 eV at +1 and 0.02 eV at 0."], "on DD-RSH-CAM": ["Our DFT code then relaxed the perfect cell and four of the defect's structures in DD-RSH-CAM, on the same lattice but without dispersion forces. The perfect cell's atoms moved by up to 0.01 Å, which gained 0.00 eV, and the defect's structures were given the same moves beforehand. The valence-band top and the gap of 0.28 eV are DD-RSH-CAM's by our DFT code for the crystal's own cell, whose atoms were relaxed likewise, but on a k-mesh and with its symmetry kept. That hardly changed the gap. DD-RSH-CAM's share of exact exchange falls from 100% at short range to 3% at long range, which is the inverse of the crystal's electronic permittivity, and is half way between at 0.4 Å.", "At each structure's end our DFT code searched for a lower electronic state, with the net spin free. The atoms were held in that search, so it can miss a state that is lower only once they have moved. For the states that count it found none more than 0.03 eV lower.", "Last, this hybrid relaxed the defect straight from each supplied structure. At 0 that gave the state that counts, whose gain on relaxing is from there.", "With r²SCAN+rVV10, VASP also relaxed the states that are stable or nearly so in a larger supercell, of 95 atoms whose images lie 14.9 Å apart, and corrected them likewise. That changed their energies by +0.03 eV at +2, +0.23 eV at +1 and +0.09 eV at 0. In that cell they and the perfect crystal were last relaxed with four k-points in place of one, which by itself changed their energies by up to 0.11 eV, except that a state with a trapped or a widely spread carrier kept one, and takes that change from a state without it. DD-RSH-CAM wasn't run in that cell, and its energies at those charges are given the same changes. Any other charge takes the change of the nearest one that was repeated.", "As the Fermi level rises through the gap, the defect's charge goes from +2 to 0. (+2/0) lies 0.11 eV above the valence-band top and 0.17 eV below the conduction-band bottom. It takes more than one electron at once (negative U), and there the charge +1 lies at most 0.11 eV higher (as 0 with a free hole). No negative state was found to be stable in the gap.", "Counting from the valence-band top, the study from r²SCAN+rVV10's energies, in HSE06's gap of 0.4 eV, has (+2/0) at 0.20 eV. That puts (+2/0) 0.24 eV below HSE06's conduction-band bottom.", "At a charge of +2, it has 4 Te at 2.60 to 2.67 Å. At a charge of 0, it has 1 Sb at 2.66 Å and 3 Te at 2.71 Å, and one Sb atom has moved 1.8 Å away from it.", "The defect's own relaxation in DD-RSH-CAM gained 0.02 eV at +2, 0.01 eV at +1 and 0.03 eV at 0."]}, "run_times": ["HSE06 single point, with a search for lower states, in our DFT code (50 atoms): 730 s on 8 vCPUs (Intel Xeon).", "HSE06 relaxation, with a search for lower states, in our DFT code, 4 runs (50 to 51 atoms): 315 to 1,139 s each on 8 vCPUs (AMD EPYC, Intel Xeon).", "HSE06 band edges of the host in our DFT code (5 atoms): 8 s on 16 vCPUs (AMD EPYC).", "HSE06 relaxation of the host's own cell in our DFT code (5 atoms): 22 s on 8 vCPUs (Intel Xeon).", "HSE06 band edges of the host in our DFT code (5 atoms): 18 s on 8 vCPUs (Intel Xeon).", "DD-RSH-CAM single point, with a search for lower states, in our DFT code (50 atoms): 421 s on 8 vCPUs (AMD EPYC).", "DD-RSH-CAM relaxation, with a search for lower states, in our DFT code, 4 runs (50 to 51 atoms): 536 to 666 s each on 8 vCPUs (Intel Xeon).", "DD-RSH-CAM band edges of the host in our DFT code (5 atoms): 7 s on 16 vCPUs (AMD EPYC).", "DD-RSH-CAM relaxation of the host's own cell in our DFT code (5 atoms): 43 s on 8 vCPUs (Intel Xeon).", "DD-RSH-CAM band edges of the host in our DFT code (5 atoms): 16 s on 8 vCPUs (AMD EPYC).", "HSE06 relaxation, with a search for lower states, in our DFT code (51 atoms): 15 s on one H100.", "DD-RSH-CAM relaxation, with a search for lower states, in our DFT code (51 atoms): 19 s on one H100.", "HSE06 single point of a reference in our DFT code (2 atoms): 15 s on 8 vCPUs (AMD EPYC).", "r²SCAN+rVV10 single point, with a search for lower states, in our DFT code, 3 runs (50 to 51 atoms): 40 to 100 s each on 8 vCPUs (AMD EPYC, Intel Xeon).", "r²SCAN+rVV10 single point of a reference in our DFT code (2 atoms): 6 s on 8 vCPUs (AMD EPYC)."]}